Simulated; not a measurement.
{"formula": "Y12Fe6Ge", "space_group": "Im-3", "property": "relaxed structure and formation energy", "method": {"name": "r²SCAN", "program": "dft", "known_error": "On magnetic metals in our tests, it missed measured formation enthalpies by 0.08 eV per atom and volumes by 2% on average. Its competing phases and elements may have used any of our builds. Put on one zero, their energies agreed within 0.13 meV per atom in nine of ten, but about one magnetic run in fifty ended in another state."}, "notes": ["A learned potential took the relaxation's first steps, and DFT finished it. No distortion of lower symmetry was looked for, except any that an order of spins or orbitals brings, so the crystal may be unstable against one.", "The hull is built from a list of measured and predicted phases of these elements, in the same method. Most of those were relaxed by a learned potential and then loosely by DFT, which in a few left the potential's cell as it was.", "In our tests the cohesive energies of 22 transition metals missed by 0.4 eV per atom on average, and a compound carries its elements' errors in proportion.", "The states at the Fermi level are averaged over about 0.1 eV.", "The formation energy is relative to hcp Y (ferromagnetic in r²SCAN, unlike the real metal; the moments lower that metal by about 40 meV per Y atom), ferromagnetic bcc Fe and diamond Ge.", "Our list of phases has no other structure of this formula, so none was compared.", "r²SCAN puts the magnetic metals Cr, Fe and Co too low in energy beside many of their compounds, so one that has been made can seem unstable, most of all where that element is among its competing phases. In our tests, the formation energies of CoSb, Co₂P, Zr₂Co, HfCo₂, FeGe, FeSi and Cr₃Si lay about 0.1 to 0.2 eV per atom above measured ones, but those of Pt's alloys with Cr or Fe (CrPt₃, FePt, FePt₃ and Fe₃Pt) lay about as far below.", "r²SCAN can give a metal moments that are too large, or that the real one lacks, and can choose the wrong order."], "values": {"formation_energy_eV_per_atom": -0.012, "energy_above_hull_meV_per_atom": 125, "cohesive_energy_eV_per_atom": 4.29, "band_gap_eV": 0.0, "states_at_fermi_level_per_eV_per_atom": 0.88, "unenhanced_sommerfeld_coefficient_mJ_per_K2_per_mol_of_atoms": 2.07, "density_g_per_cm3": 5.25, "volume_Å3_per_atom": 24.55, "magnetic_order": "ferromagnetic", "kind_of_order_is_decided_in_this_method": true, "net_moment_μB_per_formula_unit": 8.89, "dimensions_of_bonding": 3, "is_polar": false, "nearest_neighbours_Å": {"Fe–Fe": 2.18, "Y–Fe": 2.77, "Y–Ge": 3.45}, "neighbours": {"Y": "4 Fe (1 at 2.77, 2 at 2.96 and 1 at 3.49 Å), 1 Ge at 3.45 Å and 8 Y (4 at 3.59 and 4 at 3.61 Å)", "Fe": "1 Fe at 2.18 Å and 8 Y (2 at 2.77, 4 at 2.96 and 2 at 3.49 Å)", "Ge": "12 Y at 3.45 Å [icosahedron]"}, "lowest_mixture_of_other_formulas": [{"formula": "Y", "share_of_atoms": 0.462}, {"formula": "Y6Fe23", "space_group": "Fm-3m", "share_of_atoms": 0.398, "formation_energy_eV_per_atom": -0.017, "structure_is_from": "the Materials Project"}, {"formula": "Y5Ge3", "space_group": "P6_3/mcm", "share_of_atoms": 0.14, "formation_energy_eV_per_atom": -0.927, "structure_is_from": "the Materials Project"}], "energy_above_that_mixture_meV_per_atom": 125}, "structure": {"cell": {"a": 9.772}, "sites": [["Y", "24g", 0, 0.1933, 0.2949], ["Fe", "12e", 0.1115, 0, 0.5], ["Ge", "2a", 0, 0, 0]], "relaxed_in": "r²SCAN", "before_relaxation": {"source": "a guess, made by putting other elements into a known structure and scaling its cell", "space_group": "Im-3", "cell": {"a": 9.666}, "sites": [["Y", "24g", 0, 0.1943, 0.3005], ["Fe", "12e", 0.1128, 0, 0.5], ["Ge", "2a", 0, 0, 0]]}}, "run_times": {"relaxation_and_ground_state": ["The learned potential PET-OMat, first guess at the structure, which DFT may not use (19 atoms): 7 s on 4 vCPUs (Intel Xeon).", "r²SCAN single point, 2 runs (19 atoms): 29 s (3×3×3 k-mesh, spin-polarised) and 31 s (5×5×5 k-mesh, light settings) on 4 vCPUs (Intel Xeon).", "r²SCAN single point, 15 runs (spin-polarised): from 9 s (19 atoms, 108 k-points, light settings) to 3.0 min (38 atoms, 96 k-points) on 16 vCPUs, summing to 11 min.", "r²SCAN relaxation, 2 runs (spin-polarised, 5 steps): 39 s (19 atoms, 5×5×5 k-mesh) and 77 s (38 atoms, 54 k-points) on 16 vCPUs.", "r²SCAN single point with band energies (19 atoms, 6×6×6 k-mesh, bands at 35 k-points, spin-polarised): 22 s on 16 vCPUs (AMD EPYC).", "Together these used 3.6 vCPU-hours."]}}